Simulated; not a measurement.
{"formula": "SrRhNpO6", "space_group": "P-31c", "property": "refractive index and optical absorption", "method": {"name": "r²SCAN by independent particles, moved to HSE06's gap, without excitons, local fields, phonons or spin–orbit coupling", "program": "dft", "known_error": "In our tests on 54 crystals with direct gaps over 1.2 eV, it missed the refractive index measured below the gap by 3% on average, while Abbe numbers were about a quarter too high, and absorption near the edge was often only half the measured."}, "notes": ["The onsets share the error of HSE06's gap. In our three tests on gaps that end in an empty f level, HSE06 without spin–orbit coupling lay 0 to 1.1 eV above the measured optical gap.", "The remaining notes are on the crystal's structure and ground state.", "The ground state's two gaps alone don't show whether spin–orbit coupling has inverted the bands.", "Where empty 5f levels set the gap, that in r²SCAN can be far narrower than a hybrid functional's, and we haven't tested it against measurement.", "With spin–orbit coupling a gap in r²SCAN is usually too narrow, unless the bands are inverted, so it needn't be nearer the real one than the gap without."], "caution": "Some of these results are doubtful; see the notes after them.", "structure": {"cell": {"a": 5.224, "c": 11.218}, "sites": [["Sr", "2b", 0, 0, 0], ["Rh", "2c", "1/3", "2/3", 0.25], ["Np", "2d", "2/3", "1/3", 0.25], ["O", "12i", -0.0014, 0.3573, 0.6486]], "relaxed_in": "r²SCAN", "starting_structure": "a calculated one from the Alexandria database"}, "values": {"refractive_index_at_long_wavelengths": 2.4, "electronic_permittivity": 5.75, "refractive_index_at_589_nm": 2.93, "refractive_index_at_589_nm_by_polarisation": {"across c": 3.25, "along c": 2.18}, "birefringence_at_long_wavelengths": 0.481, "birefringence_at_589_nm": 1.069, "abbe_number": null, "onset_of_direct_absorption_at_1_per_μm_eV": 1.86, "onset_above_band_gap_eV": 0.0, "onset_of_direct_absorption_at_10_per_μm_eV": 2.08, "direct_absorption_at_589_nm_per_μm": 12, "efficiency_of_an_ideal_solar_cell_0.5_μm_thick_by_direct_absorption_percent": 25.3}, "ground_state": {"method": "r²SCAN", "program": "dft", "energy_above_hull_meV_per_atom": 116, "magnetic_order": "none"}, "notes_on_the_results": {"notes": ["Every transition is moved up by 1.56 eV, which makes the least direct gap 1.86 eV, as in HSE06. That is also its band gap.", "The transition across r²SCAN's least direct gap, at Γ, is forbidden or nearly so: its Kane energy 2|p|²/m is under 0.01 eV. The first transition at that point whose mean Kane energy is 1 eV or more lies 2.72 eV higher.", "Some polarisation reaches 1 per μm at 1.86 eV, and at 2.16 eV all of them do, a spread of 0.30 eV. By axis, it is first reached at 1.86 eV across c and 2.16 eV along c.", "Up to 9 eV, the mean ε₂, smoothed by 0.1 eV, has 5 peaks, of which the lowest in energy and the most prominent are 3.2 at 2.2 eV, 4.3 at 3.0 eV, 6.6 at 4.9 eV and 6.9 at 7.0 eV.", "Light of 589 nm lies above the direct gap, so the index there is the real part of a complex one, which we haven't tested and which can change fast with the wavelength. The mean index doesn't rise from 656 nm to 486, where it is 2.89 and 2.56, so it has no Abbe number.", "Sunlight (AM1.5G) offers 18.0 mA/cm² above the band gap of 1.86 eV, of which a film 500 nm thick on a mirror, with no reflection at its front, absorbs 17.6. With only the radiative loss of a perfect absorber with that gap, a film's efficiency would be 25.3%. That is as uncertain as the absorption near the edge.", "The shift exceeds the gap that it corrects, so the strength of the absorption near the edge is uncertain. With an empty 5f shell, the real absorption can begin far under HSE06's gap. UO₃'s begins about 1 eV under it (Wei et al., Chem. Sci. 16, 6744, 2025), and uranyl salts absorb from 2.5 eV (Skrodzki et al., Sci. Rep. 8, 11629, 2018), though our HSE06 gives UO₂F₂ a gap of 5.0 eV. If p, d or f levels of Np form a band edge, spin–orbit coupling mixes them, which can brighten a weak or forbidden transition, though not one that parity forbids, and can shrink the spread between polarisations. r²SCAN misplaces the f levels of Np, so the transitions from or to them are unreliable.", "Spin–orbit coupling, which is left out, narrows the least direct gap by 0.24 eV, and may move the onsets by as much."]}, "run_times": {"this_property": ["HSE06 single point with band energies (18 atoms, 75 k-points, bands at 3 k-points): 2.9 min on 16 vCPUs (Intel Xeon).", "r²SCAN single point with independent-particle optics, 2 runs (18 atoms, 150 k-points): 68 s (1 k-point for the optics, 66 empty bands) and 16 min (101 empty bands, k·p interpolation between the k-points) on 4 vCPUs (Intel Xeon).", "Together these used 2.0 vCPU-hours."]}}